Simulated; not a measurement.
{"formula": "SrRhPuO6", "space_group": "P-31c", "property": "relaxed structure and formation energy", "method": {"name": "r²SCAN", "program": "dft", "known_error": "On compounds of Pa to Cm in our tests, with or without rVV10, it missed over 50 measured formation enthalpies by 0.07 to 0.08 eV per atom and 147 volumes by 2.2% on average."}, "notes": ["A learned potential took the relaxation's first steps, and DFT finished it. No distortion of lower symmetry was looked for, except any that an order of spins or orbitals brings, so the crystal may be unstable against one.", "The values with spin–orbit coupling rest on a further run, with no atom moved and the spins started along c. All the others leave it out. With Pa to Cm we haven't tested the coupling's effect on the formation energy against measurement, and it can differ much between functionals and between programs.", "The hull is built from a list of measured and predicted phases of these elements, in the same method. Most of those were relaxed by a learned potential and then loosely by DFT, which in a few left the potential's cell as it was.", "In our tests the cohesive energies of 22 transition metals missed by 0.4 eV per atom on average, and a compound carries its elements' errors in proportion.", "In our tests the cohesive energies of Th to Cm missed by up to 1 eV per atom.", "The density takes Pu's mass number as 244.", "The formation energy is relative to fcc Sr (ferromagnetic in r²SCAN, unlike the real metal; the moments lower that metal by about 8 meV per Sr atom), fcc Rh, distorted δ-Pu (not its usual form, antiferromagnetic in r²SCAN, unlike the real metal) and O₂ molecules.", "Our list of phases has no other structure of this formula, so none was compared.", "A partly filled 5f shell has several states in r²SCAN, and a calculation can end in one that is up to 0.1 eV per atom above the lowest, with another gap and another ranking of the magnetic orders.", "The moments on plutonium are the spins alone, without the orbital moment, which opposes the spin and is usually as large or larger. The real moments on plutonium, and their order, may be quite different, or they may vanish.", "Plutonium has no stable isotope, so this crystal is radioactive.", "With spin–orbit coupling a gap in r²SCAN is usually too narrow, so it needn't be nearer the real one than the gap without.", "r²SCAN can choose the wrong magnetic order, or give one to a crystal that really has none."], "caution": "Some of these results are doubtful; see the notes after them.", "structure": {"cell": {"a": 5.217, "c": 11.182}, "sites": [["Sr", "2b", 0, 0, 0], ["Rh", "2c", "1/3", "2/3", 0.25], ["Pu", "2d", "2/3", "1/3", 0.25], ["O", "12i", 0.0015, 0.359, 0.149]], "relaxed_in": "r²SCAN", "before_relaxation": {"source": "a calculated one from the Alexandria database", "space_group": "P-31c", "cell": {"a": 5.276, "c": 11.267}, "sites": [["Sr", "2b", 0, 0, 0], ["Rh", "2c", "1/3", "2/3", 0.25], ["Pu", "2d", "2/3", "1/3", 0.25], ["O", "12i", 0.0009, 0.3597, 0.1482]]}}, "values": {"formation_energy_eV_per_atom": -2.248, "energy_above_hull_meV_per_atom": 84, "cohesive_energy_eV_per_atom": 5.31, "band_gap_eV": 0.77, "gap_is_direct": false, "least_direct_gap_eV": 0.9, "density_g_per_cm3": 6.69, "volume_Å3_per_atom": 14.64, "magnetic_order": "antiferromagnetic", "kind_of_order_is_decided_in_this_method": false, "net_moment_μB_per_formula_unit": 0.0, "formation_energy_with_spin_orbit_eV_per_atom": -2.316, "band_gap_with_spin_orbit_eV": 0.61, "dimensions_of_bonding": 3, "is_polar": false, "nearest_neighbours_Å": {"Rh–O": 2.02, "Pu–O": 2.03, "Sr–O": 2.5}, "neighbours": {"Sr": "6 O at 2.50 Å [SrO₆ octahedron, angles 81 to 99°]", "Rh": "6 O at 2.02 Å [RhO₆ octahedron, angles 84 to 93°]", "Pu": "6 O at 2.03 Å [PuO₆ octahedron, angles 83 to 93°]", "O": "1 Rh at 2.02 Å, 1 Pu at 2.03 Å and 1 Sr at 2.50 Å"}, "shortest_distances_of_other_pairs_Å": {"Rh–Pu": 3.01}, "lowest_mixture_of_other_formulas": [{"formula": "SrPuO4", "space_group": "Pbcm", "share_of_atoms": 0.667, "formation_energy_eV_per_atom": -3.02, "structure_is_by_analogy": true}, {"formula": "RhO2", "space_group": "P4_2/mnm", "share_of_atoms": 0.333, "formation_energy_eV_per_atom": -0.956, "structure_is_from": "the Materials Project"}], "energy_above_that_mixture_meV_per_atom": 84}, "notes_on_the_results": {"notes": ["Through its 6 O, Sr shares corners with 6 Rh and 6 Pu. Through its 6 O, Rh shares edges with 3 Pu, and corners with 6 Sr. Through its 6 O, Pu shares edges with 3 Rh, and corners with 6 Sr.", "The magnetic order is undecided, since the lowest states are too close to rank with confidence.", "The band gap is indirect, from Γ to M. The least direct gap lies at Γ. r²SCAN puts the filled 5f levels of plutonium too high and the empty ones too low, so the real gap may be much wider than r²SCAN's, as it was by 1.5 to 2 eV in our tests of three dioxides."]}, "run_times": {"relaxation_and_ground_state": ["The learned potential PET-OMat, first guess at the structure, which DFT may not use (18 atoms): 9 s on 4 vCPUs (AMD EPYC).", "r²SCAN single point, 6 runs (18 atoms): from 11 s (75 k-points, light settings) to 76 s (96 k-points, spin-polarised, light settings) on 4 vCPUs (Intel Xeon), summing to 5.2 min.", "r²SCAN single point, 13 runs (spin-polarised): from 23 s (18 atoms, 48 k-points) to 3.0 min (36 atoms, 48 k-points, light settings) on 16 vCPUs, summing to 12 min.", "r²SCAN relaxation (18 atoms, 75 k-points, spin-polarised, 4 steps): 22 s on 16 vCPUs (AMD EPYC).", "r²SCAN single point with band energies, 3 runs (18 atoms, spin-polarised): from 41 s (75 k-points, bands at 11 k-points) to 1.9 min (196 k-points, bands at 70 k-points) on 16 vCPUs (Intel Xeon), summing to 3.4 min.", "r²SCAN+SOC single point with band energies, 2 runs (18 atoms, 75 k-points): 6.8 min (bands at 11 k-points) and 16 min (with a search for the band edges over many further k-points) on 16 vCPUs (Intel Xeon).", "Together these used 11 vCPU-hours."]}}